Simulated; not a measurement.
{"step": "Ru(EtCp)(dmpd)* → Ru(dmpd)* + (EtCp)*", "covered_by": "dmpd*, 2 in the cell, or 1.3 a nm²", "abbreviations": {"dmpd": "2,4-dimethylpentadienyl, C7H11", "EtCp": "ethylcyclopentadienyl, C7H9"}, "face": "Ru(0001)", "about": "Part of a network of reactions for the thermal atomic layer deposition of Ru on itself. The slab was cut from the crystal at rev-vdW-DF2's lattice (a = 2.711, c = 4.276 Å), and is 6.4 Å thick, with its lowest 50% of atoms held. In rev-vdW-DF2's tests of this slab with Cl, CO and an adatom, a finer k-mesh than the energies' moved an energy of adsorption by up to 0.01 eV (0.5%), a wider cell (where the site was the same) by 0.01 eV (0.6%), and more held layers by 0.07 eV (3.3%), where the percentages are of those energies' mean size.", "method": "Plane-wave PAW DFT in our DFT code. rev-vdW-DF2 made the structures and vibrations, from starts that learned potentials proposed, and r²SCAN+rVV10, optB88-vdW and RPBE are single points on those structures. optB88-vdW is close kin to rev-vdW-DF2, so their agreement shows little. RPBE has no dispersion, so it binds large fragments too weakly, to the slab and to each other. A star marks what is adsorbed. Energies are electronic, with no zero-point energy unless they say so. PET-MAD ran with D3 dispersion. The slab is Ru100, with its lowest 50 atoms held, in a cell of 1.59 nm² by 27.5 Å, with a dipole correction. Its k-mesh is 2×2 shifted for structures and 3×3 shifted for energies, which are extrapolated from a Gaussian smearing of 0.2 eV. Each energy had a search for lower electronic states. rev-vdW-DF2's also tested for a magnet, and the other methods have spin only where it found one. In a bond or a structure the slab's atoms are marked (s) and the layer's (l), and z is from the slab's highest atom under the layer alone. Atoms count as bonded within 1.22 times the sum of their covalent radii plus 0.1 Å, and hollows of different stacking aren't told apart. Wavenumbers are with the slab held still, so by the reduced mass the stretch of a bond to one of its atoms is too low, by up to about half where that atom is much the lighter. The layer is held still too, so the stretch of a heavy atom's bond to one of its light atoms can be several times too low. The layer's copies are spectators, and whatever the equation names is added to them. Every structure has that same count, which stay whole on the slab but are arranged anew, and its energy is taken against the layer alone, as its own search arranged it, which needn't be the lowest way. What is added can squeeze the spectators into the rest of a small cell, which can cost more than on a wide face at this coverage. Only a metal atom that is added, bare or in a complex, may bond to spectators, and not if one of its ligands is their like. Any other bond to one counts as another species, and so as another step. Whether such a layer would form, or last at a process's temperature, isn't tested here. Each reactant and product is at its lowest found, in a cell of its own with the whole layer. But Ru(EtCp)(dmpd)* was sought by landing the free molecule, so a lower form may lie behind a barrier. A path may pass through such a form, and the values still count from the given one.", "the_layer_alone_in_rev-vdW-DF2": {"copies_by_their_bonds": {"C to 1 Ru (×3); C to 3 Ru (×2); H to 1 Ru": 2}}, "search": "The learned potential PET-MAD began 64 scans, tried tops in 192 further arrangements of the spectators, and refined the lowest. DFT tried 2 of its lowest paths, and a lower one may exist. Moves between sites, of the spectators too, are taken to be faster than the step.", "known_errors": ["Against 15 barriers of small molecules on Ru, Rh, Ir and NiAl, derived from measurements (three are those of functionals that match molecular beams, one of them RPBE), the mean absolute error was 0.41 eV (46% of the mean size) in rev-vdW-DF2, 0.50 (55%) in r²SCAN+rVV10, 0.35 (39%) in optB88-vdW and 0.16 (18%) in RPBE. On average rev-vdW-DF2 put the 7 from the gas 0.56 eV (77%) too low, the 5 splittings on the surface 0.29 eV (31%) too low and the 3 recombinations 0.28 eV (22%) too high. In rev-vdW-DF2, 29 differences between them of over 0.2 eV (0.87 on average) were 58% off, and 86% had the right sign. So rev-vdW-DF2 missed our pass mark (0.2 eV and 25%, with differences under 50% off and 85% right in sign). RPBE met it. Trends between faces are barely tested. No measured case had a halogen, a precursor or a large ligand, or was on Mo or a silicide.", "In all 26 whole reactions that were checked against tabulated enthalpies (of metal halides, carbonyls and RuO₄), all four methods put the way from the gaseous precursor to the film too far uphill, by a mean 1.6 to 1.9 eV a molecule (47% to 57% of the mean size). Their spread doesn't show this error, and how it's shared among the steps is unknown.", "That check is of clean faces. Among spectators only two values were checked, water's binding among O on Ru and CO's barrier to burning among O on Rh (with 0.44 of a layer, against the measured 0.5), and the mean absolute error was 0.18 eV (20% of the mean size) in rev-vdW-DF2, 0.33 (37%) in r²SCAN+rVV10, 0.18 (21%) in optB88-vdW and 0.27 (30%) in RPBE. These are too few for a pass.", "A lower arrangement may exist. A fragment that is no step's reactant has seldom had such a start.", "Of 161 random states and tops on covered faces, a search twice as long from another seed found one lower by over 0.1 eV for 29 (18%), by 1.12 eV at most, and only a higher one for 25. It found one for 1 of the 2 that had none.", "In 14 random cases with no spin in the narrower cells, VASP's r²SCAN+rVV10 gave the saddles' heights over their two ends within 0.008 eV of this program's on average (1.0% of their mean size), and 0.04 eV at worst."], "outcome": "On the lowest proposed path DFT couldn't converge this step's saddle, so the barrier is only an estimate, which may be too high or too low. The top is no stationary point: DFT relaxed it with its reacting coordinates held where PET-MAD's path was highest, and with springs on any other bond within the adsorbate that was about to part. Its distances from the slab were held too, as a first relaxation slid away from that point or was otherwise unsound. ", "top_above_the_reactants_eV": {"clean": {"r²SCAN+rVV10": 0.99, "optB88-vdW": 0.98, "RPBE": 1.17}}, "top_above_the_free_molecule_eV": {"clean": {"r²SCAN+rVV10": -0.94, "optB88-vdW": -0.52, "RPBE": 1.8}}, "in_rev-vdW-DF2": {"apart": {"Ru(EtCp)(dmpd)*": "no bond to the slab"}, "at_the_top": {"bonds_to_the_slab_Å": {"Ru1–Ru(s)": [2.87], "C27–Ru(s)": [2.3], "C28–Ru(s)": [2.1, 2.43], "C30–Ru(s)": [2.18]}, "own_bonds_Å": {"Ru1–C2": 2.08, "C2–C5": 1.5, "C5–C6": 1.5, "C5–C10": 1.35, "Ru1–C12": 2.25, "C10–C12": 1.49, "Ru1–C13": 2.17, "C12–C13": 1.42, "C12–C16": 1.51, "C20–C24": 1.53, "C24–C27": 1.52, "Ru1–C28": 2.11, "C27–C28": 1.51, "Ru1–H29": 1.6, "C28–H29": 1.29, "Ru1–C30": 2.43, "C28–C30": 1.51, "C30–C32": 1.48, "C27–C34": 1.49, "C32–C34": 1.37}, "bader_charge_e": -0.59, "bader_charges_e": {"Ru1": 0.5, "C2": -0.19, "C5": -0.02, "C6": 0.02, "C10": -0.05, "C12": -0.09, "C13": -0.12, "C16": 0.03, "C20": 0.02, "C24": 0.04, "C27": -0.12, "C28": -0.3, "C30": -0.21, "C32": -0.04, "C34": -0.05}, "work_function_eV": {"the_layer_alone": 3.85, "with_it": 3.73}, "to_the_nearest_spectators_Å": ["H25–H(l) 2.09", "Ru1–H(l) 2.81"]}}, "notes": ["Ru(EtCp)(dmpd)* is bound differently on the clean face (C to 1 Ru (×2)), so the two faces' values are of unlike states.", "On the clean face, the saddle's mode hardly changes the reacting Ru–C distance, so it's mainly another motion, such as a turn, a slide or an approach to the slab.", "In RPBE the reactant lies above the free molecule at this structure, so barriers and rates from that state mean little there."], "run_times": ["a search for a fragment's layers with the learned potential PET-MAD (244 atoms): 5,777 s on 16 vCPUs (AMD EPYC).", "anneals by molecular dynamics, and relaxations with a learned potential, and not DFT (136 atoms): 109 s on one shared H100.", "relaxations with a learned potential, and not DFT (136 atoms): 1 s on one shared H100.", "rev-vdW-DF2 relaxation of a slab in our DFT code, 4 runs (136 atoms): 282 to 364 s each on 16 vCPUs (AMD EPYC).", "rev-vdW-DF2 single point on a slab in our DFT code, with a search for lower electronic states, 2 runs (136 atoms): 88 to 847 s each on 16 vCPUs (AMD EPYC).", "a search for a fragment's poses with the learned potential PET-MAD (135 atoms): 786 s on 16 vCPUs (AMD EPYC).", "a search for a step's saddles with the learned potential PET-MAD, 2 runs (135 to 171 atoms): 3,737 to 10,726 s each on 16 vCPUs (AMD EPYC).", "a search for a fragment's poses among spectators with the learned potential PET-MAD (171 atoms): 518 s on 16 vCPUs (AMD EPYC).", "rev-vdW-DF2 search for a saddle and its ends in our DFT code, with the learned potential PET-MAD choosing the steps (171 atoms): 15,885 s on 16 vCPUs (Intel Xeon).", "r²SCAN+rVV10 single point on a slab in our DFT code, with a search for lower electronic states, 2 runs (136 to 171 atoms): 457 to 525 s each on 16 vCPUs (AMD EPYC).", "optB88-vdW single point on a slab in our DFT code, with a search for lower electronic states, 2 runs (136 to 171 atoms): 137 to 225 s each on 16 vCPUs (AMD EPYC).", "RPBE single point on a slab in our DFT code, with a search for lower electronic states, 2 runs (136 to 171 atoms): 97 to 240 s each on 16 vCPUs (AMD EPYC, Intel Xeon).", "rev-vdW-DF2 relaxation of a held top in our DFT code, with the learned potential PET-MAD choosing the steps (171 atoms): 791 s on 16 vCPUs (Intel Xeon).", "a run of our DFT code that needed more memory (171 atoms): 690 s on 16 vCPUs (Intel Xeon).", "rev-vdW-DF2 single point on a slab in our DFT code, with a search for lower electronic states (171 atoms): 1,096 s on 32 vCPUs (Intel Xeon).", "rev-vdW-DF2 force constants of an adsorbate by finite differences in our DFT code, 6 runs (171 atoms): 1,601 to 3,052 s each on 16 vCPUs (AMD EPYC, Intel Xeon)."]}